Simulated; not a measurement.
{"formula": "C12H24Cl2N4NiO18Sr2", "space_group": "P-1", "property": "electric field gradients and quadrupole couplings", "method": {"name": "r²SCAN+U+rVV10 (U = 2.4 eV on Ni)", "program": "our DFT code", "known_error": "In our tests on 74 crystals, none a known magnet or with a U, 83 quadrupole couplings lay typically 10% from the measured ones, but small ones can be far off, and in four salts with nearly degenerate d orbitals Fe's Mössbauer splittings were mostly 1.6 to 3 times too large."}, "notes": ["The gradients are for atoms at rest. Vzz is the tensor's principal value of largest size. A coupling is the size of eQVzz/h, for the isotope's tabulated quadrupole moment Q (Stone, IAEA, INDC(NDS)-0833, 2021). A site's number counts its element's sites in the structure's order.", "The gradient at Ni is less sure than the known error says. In our repeats of gradients over 0.3 × 10²¹ V/m² that passed our other checks, our DFT code's and VASP's sizes differed by over a quarter at 17 of 48 sites of Ni and 12 of 44 of Ir, against 4% of all others.", "The gradients are those of the magnetic state, whose order, uneven filling of the orbitals or slight distortion can give a site a gradient or an asymmetry that the structure's symmetry forbids. Where it makes a site's atoms differ, the largest is given. An NQR line leaves out the hyperfine field of that order, which would split it.", "Our tests had no ²H, and no ¹⁴N in a molecule. Where water or a CH₃, NH₃ or NH₄ group turns, a measured coupling is an average, and can be far smaller.", "The remaining notes are on the crystal's structure and ground state.", "In our tests on oxides of divalent Mn or Ni, the gap in r²SCAN with a U was mostly too narrow, by up to 1.8 eV.", "r²SCAN+U+rVV10 can choose the wrong magnetic order, or give one to a crystal that really has none."], "caution": "Some of these results are doubtful; see the notes after them.", "structure": {"cell": {"a": 6.395, "b": 7.337, "c": 13.79, "alpha": 96.85, "beta": 95.94, "gamma": 94.73}, "sites": [["Sr", "2i", 0.2699, 0.1514, 0.5903], ["Ni", "1a", 0, 0, 0], ["C", "2i", 0.0044, 0.0102, 0.2071], ["C", "2i", 0.2161, 0.1014, 0.1917], ["C", "2i", 0.344, 0.1746, 0.3756], ["C", "2i", 0.3641, 0.1858, 0.2686], ["C", "2i", 0.4315, 0.1979, 0.0804], ["C", "2i", 0.4282, 0.7101, 0.8423], ["O", "2i", 0.0325, 0.0036, 0.7075], ["O", "2i", 0.1048, 0.7384, 0.9939], ["O", "2i", 0.11, 0.82, 0.5105], ["O", "2i", 0.1223, 0.0421, 0.8709], ["O", "2i", 0.1488, 0.4867, 0.6305], ["O", "2i", 0.2776, 0.3084, 0.4252], ["O", "2i", 0.3689, 0.6482, 0.3931], ["O", "2i", 0.4063, 0.0359, 0.4093], ["O", "2i", 0.4247, 0.2229, 0.775], ["N", "2i", 0.2538, 0.1073, 0.0985], ["N", "2i", 0.4613, 0.7176, 0.7493], ["H", "2i", 0.0243, 0.649, 0.9421], ["H", "2i", 0.0683, 0.7239, 0.5495], ["H", "2i", 0.0947, 0.6852, 0.0557], ["H", "2i", 0.0476, 0.4838, 0.6784], ["H", "2i", 0.2094, 0.7648, 0.468], ["H", "2i", 0.2683, 0.5703, 0.6664], ["H", "2i", 0.3012, 0.6518, 0.327], ["H", "2i", 0.2877, 0.6278, 0.8551], ["H", "2i", 0.338, 0.518, 0.4045], ["H", "2i", 0.3353, 0.1739, 0.8209], ["H", "2i", 0.4599, 0.1991, 0.0044], ["H", "2i", 0.4512, 0.7059, 0.189], ["Cl", "2i", 0.1141, 0.5505, 0.179]], "relaxed_in": "r²SCAN+U+rVV10 (U = 2.4 eV on Ni)", "starting_structure": "a measured one from the Crystallography Open Database"}, "values": {"sites": {"Sr": {"Vzz_1e21_V_per_m2": -1.38, "asymmetry": 0.84, "isotope": "87Sr", "quadrupole_coupling_size_MHz": 10.2, "highest_NQR_line_MHz": 1.6}, "Ni": {"Vzz_1e21_V_per_m2": -3.98, "asymmetry": 0.55, "isotope": "61Ni", "quadrupole_coupling_size_MHz": 15.6, "highest_NQR_line_MHz": 8.18}, "C1": {"Vzz_1e21_V_per_m2": 3.3, "asymmetry": 0.29}, "C2": {"Vzz_1e21_V_per_m2": 2.23, "asymmetry": 0.87}, "C3": {"Vzz_1e21_V_per_m2": 3.65, "asymmetry": 0.08}, "C4": {"Vzz_1e21_V_per_m2": 3.33, "asymmetry": 0.54}, "C5": {"Vzz_1e21_V_per_m2": 2.76, "asymmetry": 0.88}, "C6": {"Vzz_1e21_V_per_m2": 3.59, "asymmetry": 0.62}, "O1": {"Vzz_1e21_V_per_m2": -13.9, "asymmetry": 0.33, "isotope": "17O", "quadrupole_coupling_size_MHz": 8.61, "highest_NQR_line_MHz": 2.53}, "O2": {"Vzz_1e21_V_per_m2": -13.1, "asymmetry": 0.74, "isotope": "17O", "quadrupole_coupling_size_MHz": 8.13, "highest_NQR_line_MHz": 2.24}, "O3": {"Vzz_1e21_V_per_m2": -13.0, "asymmetry": 0.84, "isotope": "17O", "quadrupole_coupling_size_MHz": 8.06, "highest_NQR_line_MHz": 2.19}, "O4": {"Vzz_1e21_V_per_m2": 10.1, "asymmetry": 0.86, "isotope": "17O", "quadrupole_coupling_size_MHz": 6.24, "highest_NQR_line_MHz": 1.69}, "O5": {"Vzz_1e21_V_per_m2": -13.1, "asymmetry": 0.89, "isotope": "17O", "quadrupole_coupling_size_MHz": 8.11, "highest_NQR_line_MHz": 2.18}, "O6": {"Vzz_1e21_V_per_m2": -11.5, "asymmetry": 0.64, "isotope": "17O", "quadrupole_coupling_size_MHz": 7.13, "highest_NQR_line_MHz": 2.0}, "O7": {"Vzz_1e21_V_per_m2": -12.2, "asymmetry": 0.92, "isotope": "17O", "quadrupole_coupling_size_MHz": 7.58, "highest_NQR_line_MHz": 2.03}, "O8": {"Vzz_1e21_V_per_m2": -12.0, "asymmetry": 0.5, "isotope": "17O", "quadrupole_coupling_size_MHz": 7.4, "highest_NQR_line_MHz": 2.13}, "O9": {"Vzz_1e21_V_per_m2": -14.6, "asymmetry": 0.81, "isotope": "17O", "quadrupole_coupling_size_MHz": 9.01, "highest_NQR_line_MHz": 2.46}, "N1": {"Vzz_1e21_V_per_m2": -7.82, "asymmetry": 0.42, "isotope": "14N", "quadrupole_coupling_size_MHz": 3.87, "highest_NQR_line_MHz": 3.3}, "N2": {"Vzz_1e21_V_per_m2": -9.51, "asymmetry": 0.36, "isotope": "14N", "quadrupole_coupling_size_MHz": 4.7, "highest_NQR_line_MHz": 3.95}, "H1": {"Vzz_1e21_V_per_m2": 3.49, "asymmetry": 0.12, "isotope": "2H", "quadrupole_coupling_size_MHz": 0.241, "highest_NQR_line_MHz": 0.188}, "H2": {"Vzz_1e21_V_per_m2": 3.91, "asymmetry": 0.09, "isotope": "2H", "quadrupole_coupling_size_MHz": 0.27, "highest_NQR_line_MHz": 0.209}, "H3": {"Vzz_1e21_V_per_m2": 3.34, "asymmetry": 0.14, "isotope": "2H", "quadrupole_coupling_size_MHz": 0.231, "highest_NQR_line_MHz": 0.181}, "H4": {"Vzz_1e21_V_per_m2": 3.99, "asymmetry": 0.11, "isotope": "2H", "quadrupole_coupling_size_MHz": 0.276, "highest_NQR_line_MHz": 0.215}, "H5": {"Vzz_1e21_V_per_m2": 3.13, "asymmetry": 0.12, "isotope": "2H", "quadrupole_coupling_size_MHz": 0.216, "highest_NQR_line_MHz": 0.169}, "H6": {"Vzz_1e21_V_per_m2": 3.12, "asymmetry": 0.15, "isotope": "2H", "quadrupole_coupling_size_MHz": 0.215, "highest_NQR_line_MHz": 0.17}, "H7": {"Vzz_1e21_V_per_m2": 3.91, "asymmetry": 0.09, "isotope": "2H", "quadrupole_coupling_size_MHz": 0.27, "highest_NQR_line_MHz": 0.209}, "H8": {"Vzz_1e21_V_per_m2": 2.76, "asymmetry": 0.06, "isotope": "2H", "quadrupole_coupling_size_MHz": 0.191, "highest_NQR_line_MHz": 0.146}, "H9": {"Vzz_1e21_V_per_m2": 2.9, "asymmetry": 0.13, "isotope": "2H", "quadrupole_coupling_size_MHz": 0.201, "highest_NQR_line_MHz": 0.157}, "H10": {"Vzz_1e21_V_per_m2": 3.6, "asymmetry": 0.15, "isotope": "2H", "quadrupole_coupling_size_MHz": 0.249, "highest_NQR_line_MHz": 0.196}, "H11": {"Vzz_1e21_V_per_m2": 2.84, "asymmetry": 0.06, "isotope": "2H", "quadrupole_coupling_size_MHz": 0.196, "highest_NQR_line_MHz": 0.15}, "H12": {"Vzz_1e21_V_per_m2": 4.05, "asymmetry": 0.12, "isotope": "2H", "quadrupole_coupling_size_MHz": 0.28, "highest_NQR_line_MHz": 0.219}, "Cl": {"Vzz_1e21_V_per_m2": -4.14, "asymmetry": 0.56, "Vzz_axis": "at 71° to the line to its nearest atom, an H", "isotope": "35Cl", "quadrupole_coupling_size_MHz": 8.17, "highest_NQR_line_MHz": 4.3}}}, "ground_state": {"method": "r²SCAN+U+rVV10", "program": "our DFT code", "energy_above_hull_meV_per_atom": 127, "magnetic_order": "ferromagnetic", "kind_of_order_is_decided_in_this_method": false}, "notes_on_the_results": {"notes": ["By Löwdin's projections, Cl's p orbital along the axis of Vzz holds 1.95 electrons, and the two across it 1.85 each on average. These counts move charge from anions to cations, so they compare only between sites with like neighbours, and to about 0.03 electron. In our tests an imbalance of under 0.2 electron followed the gradient poorly.", "Where the asymmetry is near 1, Vzz's sign and axis say little.", "The remaining notes are on the crystal's structure and ground state.", "Its volume ends 7% smaller than in the measured structure from which it began. The calculation leaves out thermal and zero-point expansion.", "The magnetic order is undecided, since the lowest states are too close to rank with confidence."]}, "run_times": {"this_property": ["Our DFT code, r²SCAN+U+rVV10 single point with electric field gradients (63 atoms, 72 k-points, spin-polarised): 3.9 min on 16 vCPUs (Intel Xeon).", "Our DFT code, r²SCAN+U+rVV10 single point (63 atoms, 72 k-points, spin-polarised): 5.8 min on 16 vCPUs (Intel Xeon).", "Together these used 2.6 vCPU-hours."]}}